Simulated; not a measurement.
{"material": "Be on ZnSe(001)", "family": "semiconductors under one contact", "design": {"semiconductor": "ZnSe", "face": "(001)", "contact": "Be"}, "name": "Be on ZnSe(001)", "semiconductor": "ZnSe", "semiconductor_face": "(001)", "contact": "Be", "contact_structure": "hcp", "contact_space_group": "P6_3/mmc", "spin": "none, so any magnetic order is left out", "terminating_element": null, "segregated_element": null, "method": "Periodic cells of alternating semiconductor and contact, each with two interfaces and its own orientation of the contact, which takes the strain. The learned potential PET-MAD chose each cell's endings and arrangement. Our DFT code then relaxed all but the semiconductor's middle in r²SCAN (PAW, 480 eV). A barrier joins r²SCAN's Fermi level to the bulk's HSE06 band edges through the electrostatic potential in that middle, with spin–orbit coupling in the valence edge. It and the interface energy are means of the cell's two interfaces. The interface energy is against the bulk semiconductor and the strained contact, whose strain energy is the learned potential's, at the chemical potentials given, which are in the middle of any range that is left free, and against the pure element for any added atoms. That with no reservoir has each cell at the potentials that favour it least, of those that the two crystals allow. A relaxation has settled once its forces are under 0.12 eV/Å and the next step promises under 0.03 eV, or once they are under 0.35 eV/Å and two steps have gained under 0.03 eV.", "check_against_measurements": {"summary": "The calculated electron barriers were compared with 84 published values, for cleanly laid metals and a few silicides on 16 semiconductors, and their difference between two semiconductors under one contact was 0.42 eV off (root mean square), or 0.38 eV without two partly finished cases. Diamond, SiC, GaN and ZnO were then set aside, as their barriers had been 0.6 to 1.2 eV off in separate checks of changing the contact, and on the other eleven it was 0.30 eV off, against 0.58 eV for predicting none, with barriers that were 0.16 eV too low on average, and nearly 0.4 eV on ZnS, ZnTe and CdTe. The difference between two contacts on one III–V crystal was worse than predicting none, and so was that between two nitrides or other such compounds on Si or Ge. On Ge, counting a later comparison, six of the seven contacts that were calculated under 0.35 eV measure 0.49 to 0.60. The ordered alloys, InAs, GaSb, AlSb, AlP, BP, BAs, BeTe, CdSe, the polar faces of CdS, compound contacts on any of these but Si and Ge, hole barriers, interface energies and the effect of changing the face are unchecked.", "properties": {"electron barrier": {"bar": "missed, with an error in a change of 0.42 eV, against a bar of 0.40 and 1.50 for predicting no change, once two partly finished cases are counted", "least_change_taken_as_resolved": "0.45 eV"}}, "failed": {"a barrier's change between two contacts on one III–V crystal": "an error in a change of 0.22 eV, against a bar of 0.40 and 0.17 for predicting no change", "a barrier's change between two nitrides or other such compounds on Si or Ge": "an error in a change of 0.36 eV, against a bar of 0.40 and 0.26 for predicting no change"}}, "notes": ["every interface is clean and at 0 K; the search lets the outer 3 to 4 Å of each crystal mix, which for a reactive metal can take up most or all of the contact, as that may be only 11 Å thick", "the search is short and can miss the lowest arrangement, and the barriers have no image lowering or band bending", "the k-mesh is shifted to leave out the zone's centre, so states at a band's very edge aren't sampled; a negative barrier means that the Fermi level lies in the band, and its size is rough", "VASP supplied the band edges' small steps from the k-mesh to the true extrema, and the spin–orbit shift"], "caution": "Some of these results are doubtful; see the notes after them.", "electron_barrier_eV": 0.88, "hole_barrier_eV": 1.42, "hse06_band_gap_eV": 2.29, "interface_energy_J_per_m2": 1.63, "interface_energy_with_no_reservoir_J_per_m2": 1.94, "values_are": "means over the cells", "cells_without_a_result": 0, "barrier_standard_error_eV": 0.2, "barrier_standard_error_is": "from these cells' scatter", "chemical_potentials_against_the_elements_eV": {"Zn": -0.85, "Se": -0.85, "Be": 0.0}, "cells": [{"contact_face": "(10-11)", "contact_strains_percent": [1.1, -1.5], "area_angstrom2": 64.2, "formula": "Be108Se36Zn32", "electron_barrier_eV": 0.57, "hole_barrier_eV": 1.72, "interface_energy_J_per_m2": 1.71, "rough_electron_barriers_at_the_semiconductors_upper_and_lower_faces_from_the_field_in_its_middle_eV": [0.45, 0.7], "k_mesh": [4, 4, 1], "largest_force_eV_per_angstrom": 0.08, "relaxation_settled": true, "thickest_mixed_layer_angstrom": 0.0, "contact_atoms": 108, "contact_atoms_over_3.6_angstrom_from_the_semiconductors": 82, "structure_from_the_learned_potential": {"lattice_angstrom": [[-8.015, 0.0, 0.0], [-4.007, -8.015, 0.0], [-2.966, -3.425, 38.487]], "species": ["Be", "Be", "Be", "Be", "Be", "Be", "Be", "Be", "Be", "Be", "Be", "Be", "Be", "Be", "Be", "Be", "Be", "Be", "Be", "Be", "Be", "Be", "Be", "Be", "Be", "Be", "Be", "Be", "Se", "Se", "Se", "Se", "Zn", "Zn", "Zn", "Zn", "Se", "Se", "Se", "Se", "Zn", "Zn", "Zn", "Zn", "Se", "Se", "Se", "Se", "Zn", "Zn", "Zn", "Zn", "Se", "Se", "Se", "Se", "Zn", "Zn", "Zn", "Zn", "Se", "Se", "Se", "Se", "Zn", "Zn", "Zn", "Zn", "Se", "Se", "Se", "Se", "Zn", "Zn", "Zn", "Zn", "Se", "Se", "Se", "Se", "Zn", "Zn", "Zn", "Zn", "Se", "Se", "Se", "Se", "Zn", "Zn", "Zn", "Zn", "Se", "Se", "Se", "Se", "Be", "Be", "Be", "Be", "Be", "Be", "Be", "Be", "Be", "Be", "Be", "Be", "Be", "Be", "Be", "Be", "Be", "Be", "Be", "Be", "Be", "Be", "Be", "Be", "Be", "Be", "Be", "Be", "Be", "Be", "Be", "Be", "Be", "Be", "Be", "Be", "Be", "Be", "Be", "Be", "Be", "Be", "Be", "Be", "Be", "Be", "Be", "Be", "Be", "Be", "Be", "Be", "Be", "Be", "Be", "Be", "Be", "Be", "Be", "Be", "Be", "Be", "Be", "Be", "Be", "Be", "Be", "Be", "Be", "Be", "Be", "Be", "Be", "Be", "Be", "Be", "Be", "Be", "Be", "Be"], "cartesian_positions_angstrom": [[-6.628, -3.426, -15.298], [-2.621, -4.59, -15.3], [-2.628, -0.002, -15.275], [-10.629, -6.855, -15.287], [-6.621, -1.16, -15.287], [-6.62, -5.735, -15.258], [-2.613, -2.28, -15.257], [-8.462, -2.273, -14.934], [-4.455, -5.742, -14.933], [-4.448, -3.446, -14.906], [-8.455, -4.57, -14.906], [-4.445, -1.151, -14.906], [-8.452, -6.865, -14.904], [-0.449, -0.001, -14.887], [-5.767, -0.0, -13.636], [-5.687, -2.288, -13.608], [-9.693, -5.726, -13.606], [-5.721, -4.543, -13.589], [-1.715, -3.474, -13.592], [-1.726, -1.105, -13.57], [-5.734, -6.911, -13.573], [-3.509, -2.403, -13.249], [-7.516, -5.614, -13.248], [-3.513, -6.91, -13.206], [-7.518, -1.105, -13.21], [-7.511, -3.387, -13.194], [-3.502, -4.63, -13.198], [-3.602, 0.003, -12.773], [-4.062, -5.814, -11.372], [-8.07, -2.198, -11.374], [-4.053, -1.741, -11.287], [-8.06, -6.268, -11.284], [-10.108, -6.026, -9.92], [-6.1, -1.993, -9.924], [-2.067, -2.023, -9.907], [-6.074, -5.993, -9.907], [-6.006, -3.996, -8.517], [-1.963, -0.0, -8.518], [-10.014, -4.02, -8.516], [-6.045, -0.003, -8.504], [-8.004, -8.013, -7.113], [-8.009, -4.01, -7.081], [-4.002, -4.003, -7.081], [-4.008, -8.014, -7.049], [-4.008, -6.002, -5.667], [-8.014, -6.019, -5.684], [-8.015, -2.013, -5.667], [-4.007, -1.994, -5.684], [-6.011, -2.004, -4.25], [-2.004, -2.004, -4.25], [-6.011, -6.011, -4.25], [-10.018, -6.011, -4.25], [-6.011, 0.0, -2.834], [-2.004, 0.0, -2.834], [-6.011, -4.007, -2.834], [-10.018, -4.007, -2.834], [-4.007, -4.007, -1.417], [-8.014, -4.007, -1.417], [0.0, 0.0, -1.417], [-4.007, 0.0, -1.417], [-4.007, -2.004, 0.0], [-8.014, -2.004, 0.0], [-4.007, -6.011, 0.0], [-8.014, -6.011, 0.0], [-10.018, -6.011, 1.417], [-6.011, -6.011, 1.417], [-6.011, -2.004, 1.417], [-2.004, -2.004, 1.417], [-10.018, -4.007, 2.834], [-6.011, -4.007, 2.834], [-6.011, 0.0, 2.834], [-2.004, 0.0, 2.834], [-4.007, 0.0, 4.25], [0.0, 0.0, 4.25], [-4.007, -4.007, 4.25], [-8.014, -4.007, 4.25], [-8.018, -6.01, 5.665], [-4.009, -6.019, 5.691], [-4.01, -2.004, 5.665], [-8.015, -1.996, 5.691], [-6.029, -6.008, 7.08], [-2.021, -2.006, 7.08], [-10.004, -6.024, 7.082], [-5.995, -1.992, 7.081], [-6.154, -3.993, 8.498], [-2.149, -4.021, 8.497], [-5.946, -8.014, 8.517], [-9.808, -8.015, 8.544], [-11.854, -8.014, 9.77], [-8.198, -3.974, 9.891], [-4.191, -4.039, 9.897], [-7.819, -8.012, 10.088], [-4.113, -6.129, 11.27], [-8.127, -1.884, 11.273], [-3.934, -2.14, 11.369], [-7.944, -5.867, 11.37], [-2.989, -3.223, 13.073], [-6.996, -4.796, 13.078], [-7.059, -2.294, 13.083], [-3.066, -5.71, 13.09], [-5.061, -6.735, 13.215], [-1.042, -1.248, 13.219], [-8.965, -5.633, 13.279], [-4.943, -2.354, 13.287], [-8.866, -3.428, 13.501], [-4.866, -4.558, 13.511], [-6.124, -8.001, 14.646], [-6.116, -1.14, 14.667], [-10.186, -4.574, 14.671], [-10.124, -6.845, 14.676], [-6.178, -3.413, 14.676], [-2.147, -2.243, 14.76], [-6.152, -5.749, 14.769], [-11.991, -7.996, 14.853], [-7.985, -6.862, 14.963], [-3.978, -1.119, 14.964], [-8.0, -4.632, 15.016], [-3.992, -3.358, 15.018], [-8.001, -2.212, 15.02], [-3.993, -5.774, 15.026], [-9.242, -3.42, 16.37], [-5.244, -2.242, 16.422], [-1.231, -1.114, 16.405], [-9.252, -5.747, 16.421], [-5.236, -4.57, 16.371], [-9.256, -8.001, 16.369], [-5.238, -6.878, 16.409], [-7.073, -3.419, 16.714], [-3.076, -2.278, 16.733], [-7.08, -1.125, 16.693], [-7.085, -5.711, 16.734], [-3.066, -4.571, 16.71], [-7.081, -8.002, 16.664], [-11.087, -6.864, 16.699], [-8.335, -4.567, 18.102], [-4.327, -3.424, 18.104], [-8.326, -2.275, 18.108], [-8.326, -6.862, 18.119], [-4.319, -5.717, 18.106], [-4.318, -1.13, 18.116], [-4.313, -8.004, 18.122], [-6.165, -4.569, 18.417], [-2.157, -3.423, 18.418], [-6.161, -2.276, 18.43], [-6.159, -6.864, 18.424], [-10.169, -5.715, 18.426], [-2.152, -1.126, 18.419], [-10.166, -8.005, 18.408], [-7.404, -5.715, 19.824], [-3.397, -4.57, 19.822], [-7.404, -3.425, 19.826], [-7.403, -8.005, 19.82], [-11.409, -6.859, 19.822], [-3.396, -2.276, 19.823], [-7.401, -1.134, 19.824], [-5.238, -5.711, 20.127], [-9.244, -4.571, 20.129], [-5.236, -3.425, 20.15], [-5.235, -8.004, 20.142], [-9.242, -6.863, 20.149], [-1.228, -2.278, 20.133], [-5.238, -1.134, 20.131], [-6.489, -6.854, 21.528], [-10.492, -5.71, 21.525], [-6.488, -4.574, 21.535], [-2.477, -1.141, 21.525], [-10.497, -8.01, 21.529], [-2.484, -3.426, 21.523], [-6.488, -2.277, 21.536], [-4.308, -6.846, 21.856], [-8.323, -5.714, 21.843], [-4.312, -4.574, 21.848], [-8.323, -1.136, 21.841], [-8.315, -8.019, 21.856], [-8.307, -3.427, 21.863], [-4.311, -2.277, 21.852]]}, "structure_relaxed_in_r2scan": {"lattice_angstrom": [[-8.015, 0.0, 0.0], [-4.007, -8.015, 0.0], [-2.983, -3.435, 38.459]], "species": ["Be", "Be", "Be", "Be", "Be", "Be", "Be", "Be", "Be", "Be", "Be", "Be", "Be", "Be", "Be", "Be", "Be", "Be", "Be", "Be", "Be", "Be", "Be", "Be", "Be", "Be", "Be", "Be", "Se", "Se", "Se", "Se", "Zn", "Zn", "Zn", "Zn", "Se", "Se", "Se", "Se", "Zn", "Zn", "Zn", "Zn", "Se", "Se", "Se", "Se", "Zn", "Zn", "Zn", "Zn", "Se", "Se", "Se", "Se", "Zn", "Zn", "Zn", "Zn", "Se", "Se", "Se", "Se", "Zn", "Zn", "Zn", "Zn", "Se", "Se", "Se", "Se", "Zn", "Zn", "Zn", "Zn", "Se", "Se", "Se", "Se", "Zn", "Zn", "Zn", "Zn", "Se", "Se", "Se", "Se", "Zn", "Zn", "Zn", "Zn", "Se", "Se", "Se", "Se", "Be", "Be", "Be", "Be", "Be", "Be", "Be", "Be", "Be", "Be", "Be", "Be", "Be", "Be", "Be", "Be", "Be", "Be", "Be", "Be", "Be", "Be", "Be", "Be", "Be", "Be", "Be", "Be", "Be", "Be", "Be", "Be", "Be", "Be", "Be", "Be", "Be", "Be", "Be", "Be", "Be", "Be", "Be", "Be", "Be", "Be", "Be", "Be", "Be", "Be", "Be", "Be", "Be", "Be", "Be", "Be", "Be", "Be", "Be", "Be", "Be", "Be", "Be", "Be", "Be", "Be", "Be", "Be", "Be", "Be", "Be", "Be", "Be", "Be", "Be", "Be", "Be", "Be", "Be", "Be"], "cartesian_positions_angstrom": [[-6.633, -3.405, -15.284], [-2.623, -4.596, -15.304], [-2.619, 0.004, -15.274], [-10.629, -6.835, -15.278], [-6.625, -1.163, -15.279], [-6.62, -5.748, -15.269], [-2.615, -2.265, -15.283], [-8.466, -2.262, -14.926], [-4.461, -5.741, -14.929], [-4.438, -3.438, -14.878], [-8.447, -4.57, -14.896], [-4.42, -1.143, -14.86], [-8.438, -6.862, -14.879], [-0.452, 0.003, -14.868], [-5.776, 0.006, -13.66], [-5.688, -2.269, -13.613], [-9.689, -5.723, -13.608], [-5.736, -4.535, -13.618], [-1.739, -3.469, -13.632], [-1.758, -1.117, -13.609], [-5.746, -6.9, -13.586], [-3.504, -2.415, -13.244], [-7.503, -5.597, -13.255], [-3.516, -6.915, -13.222], [-7.533, -1.097, -13.222], [-7.536, -3.39, -13.221], [-3.512, -4.618, -13.224], [-3.628, -0.016, -12.886], [-4.058, -5.805, -11.373], [-8.022, -2.212, -11.357], [-4.05, -1.757, -11.247], [-8.083, -6.285, -11.282], [-10.113, -6.029, -9.93], [-6.08, -1.99, -9.913], [-2.05, -2.038, -9.934], [-6.089, -5.996, -9.934], [-6.003, -4.009, -8.498], [-1.96, -0.006, -8.516], [-10.007, -4.023, -8.498], [-6.042, 0.003, -8.474], [-7.996, -8.015, -7.119], [-8.003, -4.016, -7.081], [-3.998, -4.006, -7.084], [-4.011, -8.013, -7.049], [-4.008, -6.002, -5.651], [-8.012, -6.022, -5.667], [-8.016, -2.014, -5.654], [-4.005, -1.996, -5.672], [-6.011, -2.004, -4.25], [-2.004, -2.004, -4.25], [-6.011, -6.011, -4.25], [-10.018, -6.011, -4.25], [-6.011, 0.0, -2.834], [-2.004, 0.0, -2.834], [-6.011, -4.007, -2.834], [-10.018, -4.007, -2.834], [-4.007, -4.007, -1.417], [-8.014, -4.007, -1.417], [0.0, 0.0, -1.417], [-4.007, 0.0, -1.417], [-4.007, -2.004, 0.0], [-8.014, -2.004, 0.0], [-4.007, -6.011, 0.0], [-8.014, -6.011, 0.0], [-10.018, -6.011, 1.417], [-6.011, -6.011, 1.417], [-6.011, -2.004, 1.417], [-2.004, -2.004, 1.417], [-10.018, -4.007, 2.834], [-6.011, -4.007, 2.834], [-6.011, 0.0, 2.834], [-2.004, 0.0, 2.834], [-4.007, 0.0, 4.25], [0.0, 0.0, 4.25], [-4.007, -4.007, 4.25], [-8.014, -4.007, 4.25], [-8.017, -6.01, 5.654], [-4.008, -6.018, 5.683], [-4.01, -2.004, 5.654], [-8.016, -1.996, 5.684], [-6.03, -6.011, 7.084], [-2.025, -2.005, 7.085], [-10.001, -6.026, 7.089], [-5.994, -1.989, 7.088], [-6.156, -3.996, 8.485], [-2.15, -4.021, 8.486], [-5.947, -8.015, 8.512], [-9.795, -8.015, 8.534], [-11.843, -8.017, 9.777], [-8.198, -3.964, 9.902], [-4.194, -4.054, 9.907], [-7.808, -8.018, 10.131], [-4.129, -6.133, 11.275], [-8.128, -1.89, 11.279], [-3.941, -2.159, 11.375], [-7.97, -5.856, 11.38], [-2.97, -3.209, 13.095], [-6.973, -4.851, 13.099], [-7.059, -2.213, 13.117], [-3.059, -5.775, 13.11], [-5.054, -6.726, 13.247], [-1.036, -1.265, 13.251], [-8.98, -5.609, 13.306], [-4.954, -2.366, 13.309], [-8.841, -3.414, 13.576], [-4.828, -4.576, 13.585], [-6.113, -8.005, 14.661], [-6.094, -1.15, 14.683], [-10.222, -4.554, 14.656], [-10.107, -6.844, 14.687], [-6.212, -3.43, 14.648], [-2.156, -2.234, 14.77], [-6.153, -5.767, 14.78], [-11.974, -7.995, 14.838], [-7.976, -6.864, 14.963], [-3.968, -1.115, 14.977], [-7.991, -4.672, 15.029], [-3.982, -3.308, 15.029], [-7.991, -2.181, 15.028], [-3.981, -5.814, 15.033], [-9.236, -3.422, 16.343], [-5.247, -2.236, 16.412], [-1.232, -1.099, 16.399], [-9.249, -5.747, 16.416], [-5.229, -4.564, 16.333], [-9.248, -7.997, 16.366], [-5.231, -6.891, 16.406], [-7.071, -3.407, 16.698], [-3.071, -2.27, 16.729], [-7.073, -1.112, 16.706], [-7.081, -5.711, 16.737], [-3.059, -4.58, 16.701], [-7.082, -7.995, 16.686], [-11.081, -6.866, 16.703], [-8.331, -4.548, 18.09], [-4.325, -3.43, 18.084], [-8.332, -2.277, 18.085], [-8.321, -6.857, 18.12], [-4.319, -5.709, 18.085], [-4.317, -1.128, 18.107], [-4.308, -8.002, 18.119], [-6.167, -4.564, 18.402], [-2.16, -3.429, 18.404], [-6.159, -2.278, 18.423], [-6.159, -6.859, 18.421], [-10.17, -5.715, 18.421], [-2.153, -1.131, 18.409], [-10.161, -8.003, 18.413], [-7.409, -5.707, 19.82], [-3.397, -4.565, 19.817], [-7.404, -3.425, 19.835], [-7.406, -8.004, 19.81], [-11.414, -6.86, 19.821], [-3.404, -2.283, 19.814], [-7.412, -1.13, 19.813], [-5.24, -5.714, 20.111], [-9.242, -4.574, 20.122], [-5.236, -3.432, 20.124], [-5.233, -8.007, 20.139], [-9.238, -6.865, 20.156], [-1.234, -2.284, 20.112], [-5.237, -1.144, 20.125], [-6.506, -6.861, 21.509], [-10.498, -5.706, 21.511], [-6.498, -4.57, 21.522], [-2.484, -1.148, 21.503], [-10.517, -8.016, 21.516], [-2.495, -3.432, 21.515], [-6.496, -2.294, 21.523], [-4.317, -6.85, 21.854], [-8.325, -5.713, 21.842], [-4.319, -4.576, 21.832], [-8.328, -1.149, 21.822], [-8.317, -8.028, 21.865], [-8.326, -3.434, 21.873], [-4.318, -2.286, 21.836]]}}, {"contact_face": "(0001)", "contact_strains_percent": [0.1, -3.7], "area_angstrom2": 64.2, "formula": "Be137Se28Zn30", "electron_barrier_eV": 0.81, "hole_barrier_eV": 1.48, "interface_energy_J_per_m2": 1.5, "k_mesh": [4, 4, 1], "largest_force_eV_per_angstrom": 0.037, "relaxation_settled": true, "thickest_mixed_layer_angstrom": 0.0, "contact_atoms": 137, "contact_atoms_over_3.6_angstrom_from_the_semiconductors": 107, "structure_from_the_learned_potential": {"lattice_angstrom": [[8.015, 0.0, 0.0], [0.0, 8.015, 0.0], [1.527, 2.472, 38.188]], "species": ["Be", "Be", "Be", "Be", "Be", "Be", "Be", "Be", "Be", "Be", "Be", "Be", "Be", "Be", "Be", "Be", "Be", "Be", "Be", "Be", "Be", "Be", "Be", "Be", "Be", "Be", "Be", "Be", "Be", "Be", "Zn", "Zn", "Zn", "Be", "Se", "Se", "Se", "Se", "Zn", "Zn", "Zn", "Zn", "Se", "Se", "Se", "Se", "Zn", "Zn", "Zn", "Zn", "Se", "Se", "Se", "Se", "Zn", "Zn", "Zn", "Zn", "Se", "Se", "Se", "Se", "Zn", "Zn", "Zn", "Zn", "Se", "Se", "Se", "Se", "Zn", "Zn", "Zn", "Zn", "Se", "Se", "Se", "Se", "Zn", "Zn", "Zn", "Zn", "Se", "Se", "Se", "Se", "Zn", "Be", "Zn", "Zn", "Be", "Be", "Be", "Be", "Be", "Be", "Be", "Be", "Be", "Be", "Be", "Be", "Be", "Be", "Be", "Be", "Be", "Be", "Be", "Be", "Be", "Be", "Be", "Be", "Be", "Be", "Be", "Be", "Be", "Be", "Be", "Be", "Be", "Be", "Be", "Be", "Be", "Be", "Be", "Be", "Be", "Be", "Be", "Be", "Be", "Be", "Be", "Be", "Be", "Be", "Be", "Be", "Be", "Be", "Be", "Be", "Be", "Be", "Be", "Be", "Be", "Be", "Be", "Be", "Be", "Be", "Be", "Be", "Be", "Be", "Be", "Be", "Be", "Be", "Be", "Be", "Be", "Be", "Be", "Be", "Be", "Be", "Be", "Be", "Be", "Be", "Be", "Be", "Be", "Be", "Be", "Be", "Be", "Be", "Be", "Be", "Be", "Be", "Be", "Be", "Be", "Be", "Be", "Be", "Be"], "cartesian_positions_angstrom": [[6.323, 5.868, -13.75], [1.515, 2.659, -13.743], [5.251, 1.594, -13.733], [4.187, 5.33, -13.737], [0.963, 0.519, -13.731], [2.58, 6.936, -13.73], [4.717, 7.478, -13.729], [2.047, 4.794, -13.727], [7.927, 4.259, -13.724], [3.125, 1.058, -13.724], [5.784, 3.738, -13.717], [0.444, 6.388, -13.718], [3.656, 3.185, -13.711], [7.396, 2.12, -13.71], [6.843, -0.002, -13.701], [1.883, 1.411, -11.992], [5.08, 6.256, -11.965], [6.159, 2.514, -11.947], [2.966, 5.698, -11.949], [1.342, 7.302, -11.937], [6.701, 4.648, -11.933], [2.433, 3.556, -11.913], [7.234, 6.784, -11.898], [0.823, 5.174, -11.884], [3.49, 7.836, -11.886], [4.557, 4.118, -11.882], [5.613, 0.396, -11.86], [0.293, 3.029, -11.858], [7.749, 0.912, -11.834], [4.027, 1.966, -11.803], [6.105, 5.815, -9.938], [1.947, 6.203, -9.919], [1.991, 2.246, -9.918], [6.017, 1.767, -9.901], [6.025, 3.731, -8.576], [6.014, 7.964, -8.566], [1.997, 0.174, -8.488], [2.006, 4.178, -8.451], [4.014, 0.014, -7.087], [4.049, 3.988, -7.084], [8.002, 0.018, -7.078], [7.99, 3.979, -7.074], [4.023, 6.01, -5.697], [4.011, 2.002, -5.667], [-0.016, 6.008, -5.695], [-0.003, 1.999, -5.656], [6.011, 2.004, -4.25], [6.011, 6.011, -4.25], [2.004, 2.004, -4.25], [2.004, 6.011, -4.25], [6.011, 4.007, -2.834], [6.011, 8.014, -2.834], [2.004, 4.007, -2.834], [2.004, 8.014, -2.834], [0.0, 8.014, -1.417], [0.0, 4.007, -1.417], [4.007, 8.014, -1.417], [4.007, 4.007, -1.417], [0.0, 2.004, 0.0], [0.0, 6.011, 0.0], [4.007, 2.004, 0.0], [4.007, 6.011, 0.0], [2.004, 6.011, 1.417], [2.004, 2.004, 1.417], [6.011, 6.011, 1.417], [6.011, 2.004, 1.417], [2.004, 8.014, 2.834], [2.004, 4.007, 2.834], [6.011, 8.014, 2.834], [6.011, 4.007, 2.834], [4.007, 4.007, 4.25], [4.007, 8.014, 4.25], [0.0, 4.007, 4.25], [0.0, 0.0, 4.25], [4.003, 6.014, 5.667], [4.001, 2.001, 5.655], [-0.002, 6.026, 5.696], [-0.003, 1.988, 5.695], [5.982, 1.979, 7.072], [2.02, 1.991, 7.08], [5.991, 6.053, 7.083], [2.014, 6.022, 7.088], [6.179, 4.008, 8.448], [2.175, 4.002, 8.486], [1.95, 0.004, 8.565], [5.732, 0.013, 8.573], [4.246, 3.991, 9.919], [3.77, -0.002, 9.899], [0.19, 3.95, 9.921], [7.807, 0.103, 9.939], [3.954, 6.052, 11.801], [2.903, 1.758, 11.83], [5.018, 2.316, 11.854], [2.384, 7.635, 11.86], [6.105, 6.581, 11.88], [7.162, 2.845, 11.882], [1.811, 5.512, 11.885], [0.758, 1.242, 11.895], [5.546, 4.457, 11.915], [6.635, 0.71, 11.93], [7.688, 4.989, 11.944], [1.278, 3.366, 11.939], [4.502, 0.168, 11.952], [0.23, 7.104, 11.965], [3.4, 3.906, 11.989], [1.987, 0.851, 13.703], [4.109, 1.405, 13.712], [5.174, 5.679, 13.714], [0.362, 2.466, 13.721], [5.727, 7.808, 13.719], [3.046, 5.147, 13.726], [6.247, 1.936, 13.725], [6.784, 4.069, 13.729], [1.453, 6.74, 13.73], [0.91, 4.604, 13.734], [2.508, 2.986, 13.733], [7.318, 6.208, 13.738], [3.583, 7.274, 13.737], [4.647, 3.538, 13.745], [7.856, 0.331, 13.751], [6.097, 6.587, 15.523], [3.961, 6.052, 15.517], [1.823, 5.515, 15.526], [7.702, 4.982, 15.53], [6.635, 0.708, 15.526], [4.496, 0.176, 15.527], [2.36, 7.653, 15.52], [0.222, 7.119, 15.531], [7.166, 2.845, 15.519], [5.028, 2.313, 15.521], [2.895, 1.773, 15.518], [0.759, 1.243, 15.521], [5.562, 4.451, 15.525], [3.424, 3.914, 15.529], [1.287, 3.38, 15.528], [7.317, 6.202, 17.313], [5.179, 5.669, 17.309], [3.043, 5.133, 17.309], [0.906, 4.6, 17.315], [7.852, 0.325, 17.314], [5.714, 7.806, 17.31], [3.577, 7.271, 17.312], [1.44, 6.737, 17.312], [0.37, 2.462, 17.31], [6.248, 1.928, 17.308], [4.111, 1.395, 17.308], [1.974, 0.859, 17.307], [6.782, 4.065, 17.31], [4.645, 3.532, 17.313], [2.508, 2.996, 17.311], [6.097, 6.584, 19.095], [3.96, 6.049, 19.094], [1.823, 5.515, 19.096], [7.7, 4.98, 19.096], [6.631, 0.706, 19.094], [4.494, 0.172, 19.094], [2.357, 7.652, 19.096], [0.22, 7.118, 19.096], [7.165, 2.843, 19.094], [5.028, 2.31, 19.094], [2.891, 1.774, 19.093], [0.754, 1.241, 19.095], [5.562, 4.446, 19.096], [3.425, 3.912, 19.095], [1.288, 3.378, 19.097], [7.316, 6.201, 20.88], [5.179, 5.666, 20.881], [3.041, 5.131, 20.877], [0.904, 4.598, 20.882], [7.849, 0.324, 20.876], [5.712, 7.804, 20.877], [3.575, 7.269, 20.88], [1.438, 6.735, 20.882], [0.368, 2.461, 20.883], [6.246, 1.926, 20.878], [4.11, 1.392, 20.875], [1.972, 0.857, 20.88], [6.781, 4.064, 20.879], [4.643, 3.53, 20.881], [2.506, 2.995, 20.879], [6.096, 6.581, 22.666], [3.961, 6.046, 22.665], [1.823, 5.511, 22.669], [7.7, 4.98, 22.663], [6.629, 0.706, 22.659], [4.492, 0.171, 22.66], [2.355, 7.65, 22.67], [0.218, 7.118, 22.663], [7.163, 2.844, 22.669], [5.025, 2.307, 22.664], [2.89, 1.771, 22.662], [0.753, 1.243, 22.668], [5.562, 4.444, 22.673], [3.423, 3.908, 22.661], [1.283, 3.378, 22.671]]}, "structure_relaxed_in_r2scan": {"lattice_angstrom": [[8.015, 0.0, 0.0], [0.0, 8.015, 0.0], [1.539, 2.479, 38.196]], "species": ["Be", "Be", "Be", "Be", "Be", "Be", "Be", "Be", "Be", "Be", "Be", "Be", "Be", "Be", "Be", "Be", "Be", "Be", "Be", "Be", "Be", "Be", "Be", "Be", "Be", "Be", "Be", "Be", "Be", "Be", "Zn", "Zn", "Zn", "Be", "Se", "Se", "Se", "Se", "Zn", "Zn", "Zn", "Zn", "Se", "Se", "Se", "Se", "Zn", "Zn", "Zn", "Zn", "Se", "Se", "Se", "Se", "Zn", "Zn", "Zn", "Zn", "Se", "Se", "Se", "Se", "Zn", "Zn", "Zn", "Zn", "Se", "Se", "Se", "Se", "Zn", "Zn", "Zn", "Zn", "Se", "Se", "Se", "Se", "Zn", "Zn", "Zn", "Zn", "Se", "Se", "Se", "Se", "Zn", "Be", "Zn", "Zn", "Be", "Be", "Be", "Be", "Be", "Be", "Be", "Be", "Be", "Be", "Be", "Be", "Be", "Be", "Be", "Be", "Be", "Be", "Be", "Be", "Be", "Be", "Be", "Be", "Be", "Be", "Be", "Be", "Be", "Be", "Be", "Be", "Be", "Be", "Be", "Be", "Be", "Be", "Be", "Be", "Be", "Be", "Be", "Be", "Be", "Be", "Be", "Be", "Be", "Be", "Be", "Be", "Be", "Be", "Be", "Be", "Be", "Be", "Be", "Be", "Be", "Be", "Be", "Be", "Be", "Be", "Be", "Be", "Be", "Be", "Be", "Be", "Be", "Be", "Be", "Be", "Be", "Be", "Be", "Be", "Be", "Be", "Be", "Be", "Be", "Be", "Be", "Be", "Be", "Be", "Be", "Be", "Be", "Be", "Be", "Be", "Be", "Be", "Be", "Be", "Be", "Be", "Be", "Be", "Be"], "cartesian_positions_angstrom": [[6.316, 5.859, -13.761], [1.507, 2.657, -13.757], [5.247, 1.588, -13.735], [4.183, 5.319, -13.743], [0.955, 0.514, -13.735], [2.571, 6.932, -13.742], [4.706, 7.47, -13.746], [2.042, 4.792, -13.734], [7.922, 4.252, -13.741], [3.12, 1.05, -13.744], [5.777, 3.729, -13.726], [0.438, 6.384, -13.728], [3.646, 3.178, -13.717], [7.39, 2.112, -13.72], [6.837, -0.008, -13.711], [1.895, 1.428, -12.011], [5.09, 6.265, -11.976], [6.169, 2.51, -11.955], [2.978, 5.708, -11.956], [1.347, 7.312, -11.938], [6.716, 4.649, -11.938], [2.435, 3.571, -11.907], [7.243, 6.788, -11.882], [0.824, 5.176, -11.879], [3.498, 7.849, -11.896], [4.564, 4.118, -11.892], [5.619, 0.392, -11.855], [0.298, 3.041, -11.866], [7.752, 0.915, -11.838], [4.035, 1.971, -11.777], [6.08, 5.825, -9.949], [1.952, 6.185, -9.936], [2.018, 2.209, -9.938], [6.003, 1.795, -9.924], [6.02, 3.751, -8.563], [6.01, 7.987, -8.56], [1.995, 0.153, -8.471], [2.006, 4.154, -8.448], [4.019, 0.014, -7.086], [4.044, 3.99, -7.083], [7.996, 0.02, -7.079], [7.989, 3.982, -7.077], [4.022, 6.012, -5.681], [4.01, 2.002, -5.651], [-0.015, 6.01, -5.681], [-0.002, 2.002, -5.643], [6.011, 2.004, -4.25], [6.011, 6.011, -4.25], [2.004, 2.004, -4.25], [2.004, 6.011, -4.25], [6.011, 4.007, -2.834], [6.011, 8.014, -2.834], [2.004, 4.007, -2.834], [2.004, 8.014, -2.834], [0.0, 8.014, -1.417], [0.0, 4.007, -1.417], [4.007, 8.014, -1.417], [4.007, 4.007, -1.417], [0.0, 2.004, 0.0], [0.0, 6.011, 0.0], [4.007, 2.004, 0.0], [4.007, 6.011, 0.0], [2.004, 6.011, 1.417], [2.004, 2.004, 1.417], [6.011, 6.011, 1.417], [6.011, 2.004, 1.417], [2.004, 8.014, 2.834], [2.004, 4.007, 2.834], [6.011, 8.014, 2.834], [6.011, 4.007, 2.834], [4.007, 4.007, 4.25], [4.007, 8.014, 4.25], [0.0, 4.007, 4.25], [0.0, 0.0, 4.25], [4.005, 6.014, 5.65], [4.004, 2.001, 5.643], [-0.0, 6.026, 5.68], [-0.001, 1.989, 5.681], [5.984, 1.978, 7.076], [2.022, 1.985, 7.079], [5.992, 6.048, 7.082], [2.016, 6.023, 7.085], [6.155, 4.01, 8.446], [2.153, 4.0, 8.471], [1.974, -0.0, 8.559], [5.752, 0.009, 8.561], [4.21, 4.02, 9.936], [3.796, -0.009, 9.921], [0.17, 3.958, 9.934], [7.825, 0.075, 9.947], [3.964, 6.061, 11.775], [2.907, 1.763, 11.835], [5.033, 2.323, 11.864], [2.384, 7.644, 11.852], [6.11, 6.589, 11.888], [7.169, 2.849, 11.879], [1.827, 5.523, 11.893], [0.766, 1.254, 11.878], [5.564, 4.461, 11.905], [6.642, 0.727, 11.933], [7.7, 5.003, 11.95], [1.291, 3.372, 11.938], [4.503, 0.18, 11.953], [0.243, 7.116, 11.977], [3.421, 3.921, 12.008], [1.984, 0.848, 13.709], [4.104, 1.401, 13.718], [5.171, 5.672, 13.715], [0.362, 2.464, 13.726], [5.721, 7.802, 13.723], [3.042, 5.146, 13.742], [6.245, 1.933, 13.738], [6.784, 4.068, 13.731], [1.448, 6.732, 13.744], [0.909, 4.597, 13.74], [2.507, 2.98, 13.732], [7.312, 6.208, 13.74], [3.581, 7.273, 13.733], [4.649, 3.532, 13.755], [7.851, 0.328, 13.759], [6.096, 6.582, 15.523], [3.958, 6.046, 15.51], [1.822, 5.513, 15.527], [7.699, 4.98, 15.531], [6.63, 0.708, 15.526], [4.492, 0.173, 15.526], [2.354, 7.649, 15.515], [0.221, 7.116, 15.531], [7.163, 2.841, 15.516], [5.028, 2.308, 15.518], [2.891, 1.769, 15.519], [0.755, 1.238, 15.514], [5.559, 4.448, 15.519], [3.423, 3.913, 15.53], [1.285, 3.376, 15.527], [7.317, 6.202, 17.314], [5.179, 5.666, 17.308], [3.042, 5.133, 17.311], [0.906, 4.597, 17.317], [7.849, 0.322, 17.315], [5.714, 7.804, 17.308], [3.577, 7.268, 17.31], [1.438, 6.733, 17.313], [0.37, 2.46, 17.31], [6.247, 1.926, 17.312], [4.11, 1.392, 17.308], [1.974, 0.857, 17.307], [6.782, 4.064, 17.309], [4.646, 3.528, 17.316], [2.508, 2.994, 17.31], [6.096, 6.582, 19.096], [3.956, 6.045, 19.093], [1.82, 5.512, 19.1], [7.698, 4.979, 19.097], [6.629, 0.704, 19.096], [4.493, 0.17, 19.096], [2.354, 7.648, 19.098], [0.218, 7.115, 19.097], [7.162, 2.84, 19.095], [5.026, 2.307, 19.093], [2.89, 1.773, 19.094], [0.75, 1.236, 19.096], [5.559, 4.442, 19.1], [3.424, 3.91, 19.096], [1.286, 3.376, 19.099], [7.318, 6.2, 20.884], [5.18, 5.665, 20.885], [3.041, 5.132, 20.876], [0.906, 4.596, 20.885], [7.85, 0.321, 20.878], [5.715, 7.803, 20.879], [3.578, 7.268, 20.884], [1.439, 6.733, 20.881], [0.37, 2.46, 20.886], [6.246, 1.924, 20.88], [4.111, 1.392, 20.876], [1.973, 0.856, 20.884], [6.782, 4.063, 20.883], [4.646, 3.528, 20.882], [2.508, 2.994, 20.883], [6.096, 6.582, 22.67], [3.961, 6.045, 22.674], [1.822, 5.514, 22.676], [7.701, 4.978, 22.668], [6.63, 0.707, 22.663], [4.494, 0.17, 22.662], [2.354, 7.649, 22.678], [0.222, 7.116, 22.667], [7.162, 2.84, 22.678], [5.026, 2.308, 22.666], [2.89, 1.771, 22.667], [0.752, 1.241, 22.68], [5.56, 4.444, 22.684], [3.427, 3.91, 22.663], [1.283, 3.377, 22.674]]}}, {"contact_face": "(0001)", "contact_strains_percent": [2.2, -3.5], "area_angstrom2": 96.3, "formula": "Be199Se42Zn46", "electron_barrier_eV": 1.25, "hole_barrier_eV": 1.04, "interface_energy_J_per_m2": 1.69, "rough_electron_barriers_at_the_semiconductors_upper_and_lower_faces_from_the_field_in_its_middle_eV": [1.59, 0.9], "k_mesh": [4, 2, 1], "largest_force_eV_per_angstrom": 0.027, "relaxation_settled": true, "thickest_mixed_layer_angstrom": 0.0, "contact_atoms": 199, "contact_atoms_over_3.6_angstrom_from_the_semiconductors": 156, "structure_from_the_learned_potential": {"lattice_angstrom": [[8.015, 0.0, 0.0], [0.0, 12.022, 0.0], [1.833, -4.493, 38.226]], "species": ["Be", "Be", "Be", "Be", "Be", "Be", "Be", "Be", "Be", "Be", "Be", "Be", "Be", "Be", "Be", "Be", "Be", "Be", "Be", "Be", "Be", "Be", "Be", "Be", "Be", "Be", "Be", "Be", "Be", "Be", "Be", "Be", "Be", "Be", "Be", "Be", "Be", "Be", "Be", "Be", "Be", "Be", "Be", "Be", "Zn", "Zn", "Zn", "Zn", "Zn", "Be", "Se", "Se", "Se", "Se", "Se", "Se", "Zn", "Zn", "Zn", "Zn", "Zn", "Zn", "Se", "Se", "Se", "Se", "Se", "Se", "Zn", "Zn", "Zn", "Zn", "Zn", "Zn", "Se", "Se", "Se", "Se", "Se", "Se", "Zn", "Zn", "Zn", "Zn", "Zn", "Zn", "Se", "Se", "Se", "Se", "Se", "Se", "Zn", "Zn", "Zn", "Zn", "Zn", "Zn", "Se", "Se", "Se", "Se", "Se", "Se", "Zn", "Zn", "Zn", "Zn", "Zn", "Zn", "Se", "Se", "Se", "Se", "Se", "Se", "Zn", "Zn", "Zn", "Zn", "Zn", "Zn", "Se", "Se", "Se", "Se", "Se", "Se", "Zn", "Zn", "Zn", "Zn", "Zn", "Be", "Be", "Be", "Be", "Be", "Be", "Be", "Be", "Be", "Be", "Be", "Be", "Be", "Be", "Be", "Be", "Be", "Be", "Be", "Be", "Be", "Be", "Be", "Be", "Be", "Be", "Be", "Be", "Be", "Be", "Be", "Be", "Be", "Be", "Be", "Be", "Be", "Be", "Be", "Be", "Be", "Be", "Be", "Be", "Be", "Be", "Be", "Be", "Be", "Be", "Be", "Be", "Be", "Be", "Be", "Be", "Be", "Be", "Be", "Be", "Be", "Be", "Be", "Be", "Be", "Be", "Be", "Be", "Be", "Be", "Be", "Be", "Be", "Be", "Be", "Be", "Be", "Be", "Be", "Be", "Be", "Be", "Be", "Be", "Be", "Be", "Be", "Be", "Be", "Be", "Be", "Be", "Be", "Be", "Be", "Be", "Be", "Be", "Be", "Be", "Be", "Be", "Be", "Be", "Be", "Be", "Be", "Be", "Be", "Be", "Be", "Be", "Be", "Be", "Be", "Be", "Be", "Be", "Be", "Be", "Be", "Be", "Be", "Be", "Be", "Be", "Be", "Be", "Be", "Be", "Be", "Be", "Be", "Be", "Be", "Be", "Be", "Be", "Be", "Be", "Be", "Be", "Be", "Be", "Be", "Be", "Be", "Be", "Be", "Be", "Be", "Be", "Be", "Be"], "cartesian_positions_angstrom": [[5.904, 9.771, -13.782], [2.262, 10.872, -13.774], [1.538, 2.67, -13.772], [5.171, 1.576, -13.771], [6.635, 5.952, -13.765], [0.796, 0.479, -13.768], [1.526, 8.676, -13.764], [3.728, 9.23, -13.766], [7.372, 2.122, -13.76], [2.986, 7.039, -13.756], [4.446, 5.408, -13.755], [2.266, 4.856, -13.753], [5.905, 3.79, -13.748], [3.001, 1.033, -13.753], [4.449, 11.407, -13.753], [6.629, 11.972, -13.75], [5.176, 7.591, -13.75], [0.798, 6.482, -13.751], [0.077, 10.305, -13.749], [0.074, 4.31, -13.743], [7.363, 8.133, -13.74], [3.728, 3.211, -13.739], [6.127, 2.517, -12.038], [2.475, 9.576, -12.023], [1.734, 1.365, -12.017], [6.854, 10.696, -11.982], [1.736, 7.391, -11.973], [5.389, 6.309, -11.964], [2.482, 3.566, -11.952], [6.114, 8.505, -11.956], [1.008, 11.215, -11.96], [5.379, 0.309, -11.933], [3.205, 5.77, -11.936], [1.015, 5.21, -11.94], [4.653, 10.126, -11.936], [3.93, 7.948, -11.922], [3.208, 11.758, -11.918], [6.843, 4.699, -11.907], [7.565, 0.862, -11.906], [0.296, 3.017, -11.904], [4.662, 4.143, -11.894], [0.292, 9.055, -11.874], [7.569, 6.844, -11.865], [3.93, 1.937, -11.855], [5.938, 1.751, -9.957], [2.001, 2.253, -9.956], [6.06, 9.795, -9.956], [1.945, 10.25, -9.937], [1.912, 6.189, -9.94], [6.091, 5.825, -9.897], [6.03, 3.962, -8.607], [6.031, 7.73, -8.575], [1.999, 8.175, -8.503], [1.989, 0.185, -8.489], [5.997, 11.834, -8.472], [2.007, 4.177, -8.469], [4.02, 7.984, -7.106], [4.056, 4.034, -7.096], [8.011, 7.991, -7.085], [7.989, 4.018, -7.085], [8.009, 0.002, -7.058], [3.985, 12.014, -7.054], [4.016, 2.021, -5.69], [4.012, 6.013, -5.67], [4.011, 9.992, -5.688], [-0.01, 2.015, -5.68], [-0.002, 6.007, -5.666], [-0.007, 10.003, -5.683], [6.011, 10.018, -4.25], [6.011, 2.004, -4.25], [6.011, 6.011, -4.25], [2.004, 10.018, -4.25], [2.004, 2.004, -4.25], [2.004, 6.011, -4.25], [6.011, 12.022, -2.834], [6.011, 4.007, -2.834], [6.011, 8.014, -2.834], [2.004, 12.022, -2.834], [2.004, 4.007, -2.834], [2.004, 8.014, -2.834], [0.0, 8.014, -1.417], [0.0, 0.0, -1.417], [0.0, 4.007, -1.417], [4.007, 8.014, -1.417], [4.007, 0.0, -1.417], [4.007, 4.007, -1.417], [0.0, 10.018, 0.0], [0.0, 2.004, 0.0], [0.0, 6.011, 0.0], [4.007, 10.018, 0.0], [4.007, 2.004, 0.0], [4.007, 6.011, 0.0], [2.004, 6.011, 1.417], [2.004, 10.018, 1.417], [2.004, 2.004, 1.417], [6.011, 6.011, 1.417], [6.011, 10.018, 1.417], [6.011, 2.004, 1.417], [2.004, 8.014, 2.834], [2.004, 12.022, 2.834], [2.004, 4.007, 2.834], [6.011, 8.014, 2.834], [6.011, 12.022, 2.834], [6.011, 4.007, 2.834], [4.007, 4.007, 4.25], [4.007, 8.014, 4.25], [4.007, 0.0, 4.25], [0.0, 4.007, 4.25], [0.0, 8.014, 4.25], [0.0, 0.0, 4.25], [4.034, 6.01, 5.658], [4.005, 10.017, 5.668], [3.972, 2.004, 5.66], [0.014, 6.009, 5.669], [-0.0, 10.019, 5.672], [-0.03, 2.006, 5.668], [6.007, 9.994, 7.072], [2.005, 10.045, 7.078], [5.963, 2.14, 7.081], [2.042, 5.883, 7.072], [1.976, 2.122, 7.096], [6.024, 5.889, 7.102], [5.905, 0.025, 8.438], [2.102, 7.99, 8.442], [6.109, 7.982, 8.488], [1.903, 0.036, 8.491], [6.085, 4.003, 8.604], [1.874, 4.016, 8.584], [3.969, 4.017, 9.754], [4.099, 7.948, 9.897], [3.926, 0.118, 9.9], [7.857, 0.009, 9.9], [0.152, 7.916, 9.905], [5.758, 3.458, 11.822], [7.956, 10.017, 11.852], [2.132, 4.554, 11.83], [7.236, 1.811, 11.864], [0.667, 6.199, 11.867], [7.956, 4.01, 11.86], [2.872, 6.748, 11.878], [6.506, 5.651, 11.886], [1.388, 2.364, 11.893], [2.132, 10.561, 11.9], [5.768, 9.479, 11.901], [5.04, 1.275, 11.899], [6.508, 11.642, 11.913], [3.579, 2.904, 11.921], [4.311, 5.109, 11.93], [1.39, 8.389, 11.934], [2.859, 0.722, 11.946], [5.037, 7.286, 11.96], [3.585, 8.932, 11.963], [4.31, 11.099, 11.968], [7.209, 7.82, 11.983], [0.687, 0.192, 12.0], [5.564, 4.729, 13.71], [7.752, 5.287, 13.715], [6.298, 0.916, 13.716], [1.19, 3.654, 13.711], [7.023, 3.101, 13.714], [4.831, 2.559, 13.719], [1.92, 5.831, 13.716], [1.182, 9.66, 13.735], [2.646, 8.012, 13.734], [4.095, 6.375, 13.736], [2.644, 2.012, 13.734], [7.023, 9.12, 13.738], [0.455, 1.472, 13.744], [1.926, 11.84, 13.743], [5.561, 10.754, 13.746], [3.372, 4.191, 13.741], [3.372, 10.205, 13.752], [4.835, 8.568, 13.752], [6.286, 6.914, 13.746], [0.456, 7.466, 13.754], [7.744, 11.29, 13.758], [4.105, 0.375, 13.762], [5.025, 7.276, 15.536], [2.839, 6.729, 15.525], [0.651, 6.183, 15.528], [6.484, 5.633, 15.526], [5.754, 9.465, 15.536], [3.569, 8.916, 15.54], [1.381, 8.37, 15.536], [7.21, 7.824, 15.538], [4.296, 11.105, 15.542], [2.11, 10.556, 15.536], [7.941, 10.012, 15.533], [5.029, 1.271, 15.53], [2.842, 0.723, 15.538], [0.655, 0.178, 15.542], [6.484, 11.654, 15.534], [5.756, 3.453, 15.517], [3.571, 2.907, 15.529], [1.382, 2.365, 15.529], [7.215, 1.816, 15.528], [4.299, 5.091, 15.53], [2.111, 4.544, 15.52], [7.941, 3.999, 15.523], [6.289, 6.922, 17.32], [4.103, 6.376, 17.318], [1.917, 5.83, 17.314], [7.746, 5.284, 17.316], [7.019, 9.11, 17.32], [4.833, 8.563, 17.324], [2.646, 8.016, 17.319], [0.46, 7.469, 17.322], [5.562, 10.751, 17.322], [3.376, 10.203, 17.322], [1.19, 9.656, 17.321], [6.291, 0.916, 17.316], [4.105, 0.369, 17.324], [1.919, 11.844, 17.323], [7.748, 11.297, 17.323], [7.019, 3.1, 17.315], [4.833, 2.555, 17.315], [2.647, 2.008, 17.318], [0.461, 1.462, 17.321], [5.561, 4.738, 17.314], [3.374, 4.192, 17.318], [1.189, 3.647, 17.316], [5.024, 7.276, 19.104], [2.838, 6.729, 19.101], [0.653, 6.183, 19.102], [6.482, 5.637, 19.101], [5.753, 9.463, 19.106], [3.567, 8.916, 19.104], [1.381, 8.369, 19.104], [7.21, 7.823, 19.104], [4.296, 11.103, 19.106], [2.111, 10.556, 19.105], [7.939, 10.01, 19.103], [5.025, 1.267, 19.103], [2.839, 0.72, 19.106], [0.653, 0.174, 19.106], [6.482, 11.649, 19.106], [5.754, 3.452, 19.101], [3.568, 2.905, 19.102], [1.382, 2.36, 19.104], [7.211, 1.813, 19.102], [4.296, 5.09, 19.101], [2.11, 4.544, 19.103], [7.939, 3.998, 19.102], [6.287, 6.922, 20.888], [4.101, 6.375, 20.883], [1.915, 5.828, 20.887], [7.744, 5.283, 20.882], [7.017, 9.109, 20.886], [4.83, 8.563, 20.891], [2.645, 8.016, 20.887], [0.458, 7.469, 20.889], [5.559, 10.748, 20.892], [3.373, 10.201, 20.886], [1.187, 9.655, 20.887], [6.287, 0.913, 20.887], [4.102, 0.366, 20.89], [1.916, 11.842, 20.892], [7.744, 11.295, 20.89], [7.015, 3.098, 20.888], [4.83, 2.551, 20.885], [2.644, 2.004, 20.889], [0.458, 1.459, 20.887], [5.558, 4.737, 20.885], [3.373, 4.19, 20.886], [1.187, 3.644, 20.891], [5.02, 7.274, 22.673], [2.835, 6.726, 22.67], [0.65, 6.184, 22.669], [6.479, 5.635, 22.668], [5.75, 9.463, 22.68], [3.565, 8.915, 22.669], [1.376, 8.371, 22.674], [7.206, 7.822, 22.674], [4.294, 11.1, 22.674], [2.108, 10.554, 22.676], [7.936, 10.011, 22.668], [5.022, 1.265, 22.673], [2.837, 0.717, 22.679], [0.65, 0.174, 22.676], [6.478, 11.649, 22.68], [5.747, 3.447, 22.674], [3.563, 2.9, 22.671], [1.378, 2.356, 22.68], [7.208, 1.81, 22.669], [4.292, 5.088, 22.665], [2.104, 4.542, 22.679], [7.934, 3.995, 22.672]]}, "structure_relaxed_in_r2scan": {"lattice_angstrom": [[8.015, 0.0, 0.0], [0.0, 12.022, 0.0], [1.833, -4.495, 38.221]], "species": ["Be", "Be", "Be", "Be", "Be", "Be", "Be", "Be", "Be", "Be", "Be", "Be", "Be", "Be", "Be", "Be", "Be", "Be", "Be", "Be", "Be", "Be", "Be", "Be", "Be", "Be", "Be", "Be", "Be", "Be", "Be", "Be", "Be", "Be", "Be", "Be", "Be", "Be", "Be", "Be", "Be", "Be", "Be", "Be", "Zn", "Zn", "Zn", "Zn", "Zn", "Be", "Se", "Se", "Se", "Se", "Se", "Se", "Zn", "Zn", "Zn", "Zn", "Zn", "Zn", "Se", "Se", "Se", "Se", "Se", "Se", "Zn", "Zn", "Zn", "Zn", "Zn", "Zn", "Se", "Se", "Se", "Se", "Se", "Se", "Zn", "Zn", "Zn", "Zn", "Zn", "Zn", "Se", "Se", "Se", "Se", "Se", "Se", "Zn", "Zn", "Zn", "Zn", "Zn", "Zn", "Se", "Se", "Se", "Se", "Se", "Se", "Zn", "Zn", "Zn", "Zn", "Zn", "Zn", "Se", "Se", "Se", "Se", "Se", "Se", "Zn", "Zn", "Zn", "Zn", "Zn", "Zn", "Se", "Se", "Se", "Se", "Se", "Se", "Zn", "Zn", "Zn", "Zn", "Zn", "Be", "Be", "Be", "Be", "Be", "Be", "Be", "Be", "Be", "Be", "Be", "Be", "Be", "Be", "Be", "Be", "Be", "Be", "Be", "Be", "Be", "Be", "Be", "Be", "Be", "Be", "Be", "Be", "Be", "Be", "Be", "Be", "Be", "Be", "Be", "Be", "Be", "Be", "Be", "Be", "Be", "Be", "Be", "Be", "Be", "Be", "Be", "Be", "Be", "Be", "Be", "Be", "Be", "Be", "Be", "Be", "Be", "Be", "Be", "Be", "Be", "Be", "Be", "Be", "Be", "Be", "Be", "Be", "Be", "Be", "Be", "Be", "Be", "Be", "Be", "Be", "Be", "Be", "Be", "Be", "Be", "Be", "Be", "Be", "Be", "Be", "Be", "Be", "Be", "Be", "Be", "Be", "Be", "Be", "Be", "Be", "Be", "Be", "Be", "Be", "Be", "Be", "Be", "Be", "Be", "Be", "Be", "Be", "Be", "Be", "Be", "Be", "Be", "Be", "Be", "Be", "Be", "Be", "Be", "Be", "Be", "Be", "Be", "Be", "Be", "Be", "Be", "Be", "Be", "Be", "Be", "Be", "Be", "Be", "Be", "Be", "Be", "Be", "Be", "Be", "Be", "Be", "Be", "Be", "Be", "Be", "Be", "Be", "Be", "Be", "Be", "Be", "Be", "Be"], "cartesian_positions_angstrom": [[5.912, 9.776, -13.777], [2.266, 10.88, -13.773], [1.543, 2.681, -13.769], [5.179, 1.579, -13.769], [6.644, 5.958, -13.761], [0.802, 0.485, -13.759], [1.53, 8.682, -13.759], [3.736, 9.232, -13.759], [7.38, 2.127, -13.758], [2.991, 7.047, -13.757], [4.453, 5.411, -13.751], [2.27, 4.864, -13.747], [5.911, 3.799, -13.744], [3.01, 1.041, -13.742], [4.455, 11.415, -13.743], [6.633, 11.977, -13.742], [5.183, 7.599, -13.747], [0.806, 6.489, -13.752], [0.083, 10.312, -13.749], [0.081, 4.318, -13.736], [7.371, 8.14, -13.731], [3.732, 3.22, -13.731], [6.121, 2.51, -12.05], [2.473, 9.573, -12.036], [1.726, 1.367, -12.027], [6.847, 10.693, -11.982], [1.734, 7.395, -11.975], [5.383, 6.301, -11.973], [2.475, 3.57, -11.951], [6.107, 8.492, -11.964], [1.0, 11.217, -11.963], [5.373, 0.299, -11.936], [3.207, 5.769, -11.945], [1.011, 5.208, -11.944], [4.642, 10.121, -11.936], [3.923, 7.941, -11.93], [3.192, 11.754, -11.923], [6.839, 4.693, -11.911], [7.561, 0.856, -11.909], [0.283, 3.017, -11.906], [4.662, 4.142, -11.902], [0.286, 9.051, -11.881], [7.562, 6.84, -11.87], [3.925, 1.938, -11.858], [5.951, 1.766, -9.978], [2.036, 2.226, -9.976], [6.044, 9.794, -9.971], [1.945, 10.229, -9.961], [1.933, 6.183, -9.962], [6.053, 5.813, -9.93], [6.018, 3.966, -8.602], [6.022, 7.734, -8.575], [1.996, 8.163, -8.494], [1.992, 0.168, -8.484], [6.003, 11.847, -8.474], [2.002, 4.163, -8.471], [4.022, 7.983, -7.104], [4.045, 4.034, -7.096], [8.002, 7.986, -7.086], [7.984, 4.019, -7.09], [8.011, 0.001, -7.055], [3.99, 12.011, -7.056], [4.016, 2.02, -5.683], [4.011, 6.011, -5.659], [4.012, 9.991, -5.678], [-0.01, 2.018, -5.673], [-0.002, 6.004, -5.657], [-0.007, 10.0, -5.675], [6.011, 10.018, -4.25], [6.011, 2.004, -4.25], [6.011, 6.011, -4.25], [2.004, 10.018, -4.25], [2.004, 2.004, -4.25], [2.004, 6.011, -4.25], [6.011, 12.022, -2.834], [6.011, 4.007, -2.834], [6.011, 8.014, -2.834], [2.004, 12.022, -2.834], [2.004, 4.007, -2.834], [2.004, 8.014, -2.834], [0.0, 8.014, -1.417], [0.0, 0.0, -1.417], [0.0, 4.007, -1.417], [4.007, 8.014, -1.417], [4.007, 0.0, -1.417], [4.007, 4.007, -1.417], [0.0, 10.018, 0.0], [0.0, 2.004, 0.0], [0.0, 6.011, 0.0], [4.007, 10.018, 0.0], [4.007, 2.004, 0.0], [4.007, 6.011, 0.0], [2.004, 6.011, 1.417], [2.004, 10.018, 1.417], [2.004, 2.004, 1.417], [6.011, 6.011, 1.417], [6.011, 10.018, 1.417], [6.011, 2.004, 1.417], [2.004, 8.014, 2.834], [2.004, 12.022, 2.834], [2.004, 4.007, 2.834], [6.011, 8.014, 2.834], [6.011, 12.022, 2.834], [6.011, 4.007, 2.834], [4.007, 4.007, 4.25], [4.007, 8.014, 4.25], [4.007, 0.0, 4.25], [0.0, 4.007, 4.25], [0.0, 8.014, 4.25], [0.0, 0.0, 4.25], [4.034, 6.011, 5.655], [4.004, 10.018, 5.664], [3.969, 2.003, 5.654], [0.015, 6.008, 5.667], [-0.002, 10.019, 5.67], [-0.03, 2.007, 5.666], [6.005, 9.996, 7.077], [2.004, 10.041, 7.079], [5.96, 2.138, 7.081], [2.04, 5.882, 7.079], [1.976, 2.124, 7.1], [6.023, 5.885, 7.104], [5.909, 0.025, 8.449], [2.091, 7.992, 8.452], [6.1, 7.979, 8.489], [1.905, 0.035, 8.494], [6.086, 3.997, 8.601], [1.881, 4.017, 8.588], [3.977, 4.008, 9.788], [4.088, 7.952, 9.915], [3.92, 0.099, 9.919], [7.863, 0.044, 9.922], [0.132, 7.971, 9.924], [5.752, 3.45, 11.831], [7.952, 10.004, 11.857], [2.125, 4.548, 11.829], [7.233, 1.8, 11.877], [0.655, 6.194, 11.883], [7.951, 4.01, 11.875], [2.871, 6.745, 11.882], [6.504, 5.644, 11.906], [1.374, 2.35, 11.912], [2.126, 10.55, 11.915], [5.758, 9.469, 11.916], [5.023, 1.262, 11.904], [6.5, 11.629, 11.92], [3.575, 2.898, 11.933], [4.302, 5.105, 11.941], [1.386, 8.384, 11.941], [2.858, 0.715, 11.958], [5.026, 7.282, 11.972], [3.582, 8.934, 11.977], [4.302, 11.089, 11.984], [7.214, 7.82, 11.996], [0.67, 0.178, 12.013], [5.564, 4.734, 13.7], [7.757, 5.297, 13.716], [6.299, 0.91, 13.706], [1.196, 3.653, 13.698], [7.027, 3.106, 13.696], [4.831, 2.556, 13.714], [1.924, 5.836, 13.697], [1.181, 9.66, 13.731], [2.652, 8.018, 13.726], [4.099, 6.379, 13.739], [2.649, 2.015, 13.723], [7.029, 9.126, 13.732], [0.454, 1.471, 13.742], [1.928, 11.839, 13.729], [5.564, 10.753, 13.738], [3.379, 4.196, 13.74], [3.374, 10.208, 13.749], [4.836, 8.573, 13.753], [6.292, 6.923, 13.733], [0.462, 7.471, 13.757], [7.742, 11.292, 13.757], [4.107, 0.375, 13.765], [5.025, 7.276, 15.525], [2.845, 6.732, 15.511], [0.654, 6.182, 15.519], [6.489, 5.634, 15.514], [5.759, 9.466, 15.526], [3.573, 8.921, 15.532], [1.386, 8.374, 15.524], [7.217, 7.827, 15.526], [4.298, 11.103, 15.534], [2.114, 10.556, 15.524], [7.944, 10.01, 15.524], [5.028, 1.271, 15.518], [2.845, 0.725, 15.524], [0.654, 0.178, 15.532], [6.484, 11.652, 15.521], [5.754, 3.453, 15.499], [3.572, 2.907, 15.52], [1.382, 2.361, 15.516], [7.216, 1.816, 15.514], [4.301, 5.094, 15.522], [2.115, 4.547, 15.502], [7.942, 4.002, 15.51], [6.291, 6.923, 17.308], [4.105, 6.375, 17.312], [1.92, 5.83, 17.303], [7.75, 5.286, 17.308], [7.021, 9.112, 17.312], [4.833, 8.563, 17.32], [2.649, 8.018, 17.309], [0.462, 7.469, 17.318], [5.56, 10.747, 17.314], [3.376, 10.203, 17.316], [1.189, 9.655, 17.315], [6.29, 0.915, 17.305], [4.105, 0.368, 17.321], [1.919, 11.843, 17.309], [7.746, 11.296, 17.32], [7.021, 3.102, 17.303], [4.83, 2.551, 17.307], [2.648, 2.009, 17.308], [0.46, 1.461, 17.315], [5.561, 4.737, 17.304], [3.378, 4.193, 17.313], [1.191, 3.646, 17.304], [5.024, 7.276, 19.1], [2.841, 6.732, 19.095], [0.653, 6.184, 19.098], [6.483, 5.638, 19.098], [5.754, 9.464, 19.105], [3.569, 8.92, 19.102], [1.383, 8.372, 19.102], [7.212, 7.825, 19.1], [4.296, 11.103, 19.105], [2.112, 10.556, 19.102], [7.94, 10.011, 19.1], [5.024, 1.268, 19.099], [2.841, 0.723, 19.101], [0.652, 0.175, 19.104], [6.482, 11.65, 19.1], [5.752, 3.451, 19.092], [3.568, 2.907, 19.098], [1.38, 2.359, 19.1], [7.212, 1.814, 19.097], [4.296, 5.092, 19.098], [2.113, 4.547, 19.096], [7.938, 4.0, 19.097], [6.288, 6.924, 20.887], [4.103, 6.376, 20.883], [1.918, 5.83, 20.886], [7.747, 5.284, 20.882], [7.019, 9.11, 20.886], [4.831, 8.562, 20.893], [2.647, 8.017, 20.887], [0.459, 7.47, 20.893], [5.559, 10.749, 20.892], [3.375, 10.203, 20.886], [1.189, 9.656, 20.889], [6.288, 0.913, 20.886], [4.103, 0.366, 20.893], [1.917, 11.842, 20.89], [7.745, 11.297, 20.895], [7.017, 3.1, 20.886], [4.829, 2.551, 20.884], [2.646, 2.006, 20.887], [0.46, 1.459, 20.886], [5.559, 4.736, 20.885], [3.375, 4.19, 20.888], [1.188, 3.644, 20.89], [5.027, 7.278, 22.68], [2.84, 6.73, 22.674], [0.655, 6.187, 22.675], [6.482, 5.639, 22.676], [5.753, 9.466, 22.687], [3.569, 8.916, 22.675], [1.381, 8.372, 22.68], [7.211, 7.823, 22.679], [4.301, 11.105, 22.682], [2.113, 10.559, 22.682], [7.943, 10.014, 22.673], [5.024, 1.267, 22.678], [2.842, 0.72, 22.682], [0.655, 0.176, 22.682], [6.483, 11.651, 22.684], [5.753, 3.45, 22.676], [3.569, 2.904, 22.675], [1.383, 2.36, 22.685], [7.213, 1.813, 22.674], [4.296, 5.088, 22.67], [2.11, 4.545, 22.682], [7.939, 3.997, 22.677]]}}], "notes_on_the_results": {"notes": ["in cell 1 the two interfaces together are rich in the semiconductor's anions, as the search could choose among a face's endings and add atoms; a real contact with fewer to draw on could have another barrier", "the search could add or remove atoms at the chemical potentials given, as if from a reservoir, and the interface energy includes what that gained; had the two crystals been their only source, with pure elements left over, the same cells would give 1.94 J/m², or less if those elements reacted in turn", "the calculated gap is 0.2 to 0.4 eV narrower than the measured one"]}, "run_times": ["structure search with the learned potential PET-MAD, 3 runs (176 to 287 atoms): 887 to 1,813 s each on 16 vCPUs (AMD EPYC).", "r²SCAN relaxation in our DFT code, 3 runs (176 to 287 atoms): 135 to 242 s each on 16 vCPUs (AMD EPYC, Intel Xeon).", "r²SCAN single point in our DFT code (176 atoms): 2,386 s on 16 vCPUs (Intel Xeon).", "r²SCAN single point in our DFT code (195 atoms): 378 s on 16 vCPUs (Intel Xeon).", "r²SCAN single point in our DFT code (287 atoms): 232 s on 60 vCPUs (Intel Xeon)."]}